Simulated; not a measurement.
{"material": "amorphous SiO₂/largely crystalline HfO₂ with an oxide layer of 50% Po and 50% Y, at 3.6×10¹⁴ cations/cm²", "family": "thinner and thicker dipole layers between amorphous silica and largely crystalline hafnia", "design": {"dopant": "Y", "codopant": "Po", "share": 50, "cations": 4}, "added_cations_1e14_per_cm2": {"Po": 1.81, "Y": 1.81}, "method": "Learned potentials made this structure. NEP89 quenched the two films, and PET-MAD relaxed them, and then, with every mass set to 25 u, melted the middle of the stack at 5000 K, held it at 3200 K for 4.5 ps, cooled it to 1400 K in 9 ps and then to 100 K, and relaxed it. r²SCAN at 500 eV (PAW, Γ point, dipole correction) then relaxed it for up to 12 steps, towards 0.12 eV/Å. Atoms tagged 0 stayed where the potentials put them, and those tagged 2 moved as one body. The undoped stacks' and crystalline oxides' values were calculated beforehand in the DFT code, with the same PAW files. A threshold shift is the vacuum step of a blank, which is the same stack with a layer of HfO₂, less this stack's. The blank's layer has as many cations as this one. What HSE06 adds to the blank is taken from a blank with eight. No cell was tested for whether bonds still join the silica to the hafnia.", "check_against_measurements": "At this dose the method failed its check. With La, Al and Y, mean shifts from the blank were 0.165 V off, where predicting no shift gives 0.166, though the three came out in the measured order. From the stack with no layer, which wasn't the check's zero, they were 0.05 V off. The measured values were interpolated or scaled from other doses, and the other elements and quantities are unchecked at this one. No measured shift was compared for Po. Measured with Y alone, in other stacks: −0.14 V for 0.1 nm of its oxide, and −0.22 V for 0.7 nm (Zheng et al., IEEE Transactions on Electron Devices, 2022).", "limits": "There is no silicon channel, gate metal or fixed charge, and the layer was put at the interface by hand. The potentials have no explicit long-range electrostatics. PET-MAD's energies favour large dipoles more than r²SCAN's do, so it probably exaggerates differences between layers. The slab's free faces can set its gap. The melt's height is fixed by an assumed volume for each oxide, which the added thickness mostly repeats.", "note": "This is one small glass. Its step scatters from glass to glass by 0.6 to 1.2 V, depending on the layer, so only the mean of many is a prediction. A state's shares are as the DFT code divides it among the atoms, and another division would give other shares.", "zero_of_the_shifts": "The blank only adds HfO₂ to HfO₂, which should shift nothing, yet its vacuum step lies 0.21 ± 0.05 V from that of the stack with no layer, for an unknown cause. So the zero of these shifts is unsure by about that much, and those from the blank were mostly more negative than the measured ones.", "threshold_shift_of_all_cells_V": {"mean": -0.517, "standard_error": 0.073, "cells": 127, "mean_from_the_stack_with_no_layer": -0.297}, "r2SCAN": {"vacuum_step_hafnia_less_silica_eV": -1.341, "slab_gap_eV": 4.154, "highest_filled_state_shares": {"O": 0.96, "Si": 0.0, "Hf": 0.04, "Y": 0.0, "Po": 0.0}, "lowest_empty_state_shares": {"O": 0.47, "Si": 0.03, "Hf": 0.07, "Y": 0.0, "Po": 0.43}, "threshold_shift_V": 1.05, "largest_force_left_eV_per_angstrom": 0.26, "dopants": {"Po": {"effective_coordination_number": 3.6, "oxygen_bond_angstrom": 2.072, "share_of_its_oxygens_on_Si": 0.25, "share_of_its_oxygens_on_Hf": 0.75}, "Y": {"effective_coordination_number": 5.01, "oxygen_bond_angstrom": 2.275, "share_of_its_oxygens_on_Si": 0.25, "share_of_its_oxygens_on_Hf": 0.83}}, "Si_O_Si_bridges": 43, "oxygens_on_one_Si": 9, "O_O_bonds": 0}, "structure_from_the_learned_potentials": {"cell_angstrom": [10.5, 10.5, 28.0], "elements": "O O O O Si O O Si O Si O Si O O O O O Si Si O O Si Si Si O Si O O O Si O O O Si Si O O O Si O Si O O Si O Si O O Si O O O O O Si O O O O O O Si O Si Si O O O Si O O Si O O Hf O O O O O Hf O Hf Hf O O O Hf Hf O Hf Hf O O Hf Hf O O O O O O O O O Hf O O Hf Hf O O O O O O O Hf O O O Hf Hf Hf O Hf Hf O O O Hf O O O Hf O O O Hf O Hf O Hf O O Y O O O O O Y Po O Po", "tags": "11101010110011101010101001111111010100000111000000000001100111001111000111221212221211212222211111112212122121221211212111211122221221122111212211111111111", "positions_angstrom": [[9.318, 9.105, 17.063], [7.772, 8.238, 9.807], [0.912, 10.339, 12.265], [5.884, 2.443, 5.607], [0.792, 1.329, 12.904], [0.564, 1.267, 5.522], [5.806, 4.444, 17.529], [8.22, 1.629, 8.407], [8.698, 5.981, 9.502], [3.157, 5.945, 10.353], [4.979, 0.571, 7.372], [3.121, 4.092, 7.789], [4.172, 0.313, 12.045], [0.494, 9.022, 9.979], [7.681, 5.157, 14.059], [8.508, 2.124, 5.367], [9.05, 9.288, 11.815], [9.2, 8.319, 5.984], [1.649, 8.266, 9.127], [8.0, 7.351, 5.378], [5.749, 0.624, 10.118], [5.835, 0.018, 8.625], [7.796, 8.378, 11.403], [1.862, 1.843, 8.884], [3.276, 1.653, 5.738], [4.364, 8.03, 9.037], [8.512, 2.056, 9.936], [3.336, 4.792, 9.226], [8.231, 6.778, 12.052], [8.205, 6.654, 13.973], [9.494, 4.23, 11.106], [1.853, 6.786, 9.802], [7.012, 6.582, 7.655], [8.319, 5.328, 10.931], [3.934, 6.487, 6.276], [3.097, 8.999, 9.338], [9.583, 1.3, 7.604], [5.411, 6.386, 5.582], [4.66, 1.943, 6.556], [0.157, 7.94, 5.335], [6.974, 6.236, 6.054], [0.622, 7.727, 12.33], [3.053, 1.594, 9.942], [9.795, 2.642, 10.748], [1.915, 0.639, 7.792], [9.534, 1.0, 6.0], [1.792, 3.168, 7.921], [2.84, 7.321, 5.417], [8.152, 7.243, 8.615], [7.395, 0.229, 8.219], [2.162, 9.77, 5.531], [4.149, 7.168, 7.718], [7.429, 4.682, 5.735], [3.195, 5.057, 6.502], [1.643, 8.293, 5.914], [4.585, 2.89, 11.57], [4.474, 6.96, 10.243], [9.048, 9.944, 5.733], [7.467, 2.858, 7.649], [9.556, 6.896, 14.851], [3.203, 5.377, 11.855], [5.762, 0.072, 11.658], [4.41, 3.12, 7.646], [1.981, 0.748, 6.147], [3.47, 1.71, 11.508], [0.576, 2.178, 9.861], [5.619, 8.943, 8.722], [2.213, 2.035, 12.473], [7.337, 3.072, 6.041], [9.196, 7.953, 7.587], [1.437, 8.235, 7.511], [0.175, 9.062, 11.598], [6.056, 2.246, 16.281], [0.506, 8.036, 18.907], [2.23, 0.512, 22.237], [0.478, 6.911, 22.662], [10.002, 2.027, 12.222], [2.234, 9.759, 20.653], [5.914, 3.12, 14.016], [5.731, 9.766, 20.65], [9.23, 0.513, 22.235], [5.731, 7.239, 20.85], [8.65, 10.218, 18.621], [5.73, 0.516, 22.234], [5.454, 10.013, 15.254], [8.401, 0.566, 15.099], [5.73, 1.989, 20.844], [6.61, 4.234, 15.636], [7.482, 8.353, 21.133], [7.481, 4.47, 22.607], [5.73, 5.765, 22.238], [0.482, 3.098, 21.135], [3.982, 4.47, 22.61], [0.662, 2.974, 19.058], [6.589, 1.035, 14.667], [5.332, 7.793, 15.179], [2.362, 3.04, 17.1], [7.521, 3.102, 19.055], [4.276, 0.78, 18.215], [3.585, 8.955, 16.831], [0.481, 4.468, 22.607], [9.231, 7.234, 20.841], [1.643, 0.278, 17.053], [7.484, 6.913, 22.66], [7.32, 8.57, 19.051], [7.482, 3.103, 21.133], [2.231, 7.231, 20.847], [5.305, 5.814, 15.148], [3.98, 8.351, 21.137], [9.178, 3.993, 18.198], [7.481, 9.72, 22.608], [0.479, 9.718, 22.604], [9.637, 1.157, 17.687], [2.231, 1.981, 20.846], [0.992, 9.334, 15.0], [4.141, 8.359, 19.13], [3.979, 6.911, 22.665], [5.734, 2.461, 18.231], [9.232, 1.984, 20.846], [8.442, 3.806, 16.438], [5.917, 7.845, 17.08], [2.127, 4.48, 18.443], [3.98, 3.102, 21.135], [2.364, 1.577, 18.367], [8.354, 5.959, 18.088], [2.404, 7.816, 18.112], [2.23, 5.762, 22.239], [5.73, 4.517, 20.652], [3.98, 1.661, 22.661], [3.982, 9.72, 22.61], [10.165, 0.303, 15.926], [7.48, 1.663, 22.659], [9.228, 9.762, 20.65], [3.281, 6.07, 18.233], [5.462, 9.548, 18.212], [9.232, 4.511, 20.649], [0.481, 1.66, 22.665], [0.326, 5.288, 17.962], [9.912, 7.134, 17.347], [1.29, 7.192, 16.537], [9.23, 5.764, 22.233], [6.851, 4.679, 11.079], [0.482, 8.348, 21.132], [2.233, 4.51, 20.654], [6.662, 0.868, 12.69], [1.278, 7.306, 14.265], [3.861, 3.127, 19.079], [3.422, 8.225, 14.361], [6.876, 0.558, 18.313], [0.655, 1.384, 14.501], [7.092, 7.795, 14.194], [6.142, 6.261, 18.604], [5.288, 4.511, 12.528], [6.338, 9.014, 11.74], [2.912, 10.116, 15.274]]}, "structure_after_r2SCAN": {"cell_angstrom": [10.5, 10.5, 28.0], "elements": "O O O O Si O O Si O Si O Si O O O O O Si Si O O Si Si Si O Si O O O Si O O O Si Si O O O Si O Si O O Si O Si O O Si O O O O O Si O O O O O O Si O Si Si O O O Si O O Si O O Hf O O O O O Hf O Hf Hf O O O Hf Hf O Hf Hf O O Hf Hf O O O O O O O O O Hf O O Hf Hf O O O O O O O Hf O O O Hf Hf Hf O Hf Hf O O O Hf O O O Hf O O O Hf O Hf O Hf O O Y O O O O O Y Po O Po", "tags": "11101010110011101010101001111111010100000111000000000001100111001111000111221212221211212222211111112212122121221211212111211122221221122111212211111111111", "positions_angstrom": [[9.584, 8.789, 16.57], [7.748, 8.191, 9.824], [0.974, 10.398, 12.037], [5.884, 2.443, 5.607], [0.916, 1.344, 12.768], [0.564, 1.267, 5.522], [6.075, 4.268, 17.073], [8.22, 1.629, 8.407], [8.829, 5.974, 9.373], [2.998, 5.961, 10.363], [4.979, 0.571, 7.372], [3.121, 4.092, 7.789], [4.242, 0.358, 12.06], [0.414, 9.078, 9.849], [8.044, 5.096, 13.814], [8.508, 2.124, 5.367], [9.062, 9.315, 11.778], [9.2, 8.319, 5.984], [1.606, 8.286, 9.099], [8.0, 7.351, 5.378], [5.753, 0.637, 10.106], [5.835, 0.018, 8.625], [7.832, 8.357, 11.415], [1.862, 1.843, 8.884], [3.276, 1.653, 5.738], [4.327, 8.005, 9.063], [8.531, 2.055, 9.94], [3.269, 4.771, 9.271], [8.482, 6.737, 11.881], [8.57, 6.579, 13.691], [9.665, 4.233, 11.006], [1.747, 6.779, 9.692], [7.012, 6.582, 7.655], [8.498, 5.321, 10.799], [3.934, 6.487, 6.276], [3.062, 8.978, 9.376], [9.583, 1.3, 7.604], [5.411, 6.386, 5.582], [4.66, 1.943, 6.556], [0.157, 7.94, 5.335], [6.974, 6.236, 6.054], [0.672, 7.76, 12.112], [3.101, 1.548, 9.868], [9.835, 2.621, 10.736], [1.915, 0.639, 7.792], [9.534, 1.0, 6.0], [1.792, 3.168, 7.921], [2.84, 7.321, 5.417], [8.152, 7.243, 8.615], [7.395, 0.229, 8.219], [2.162, 9.77, 5.531], [4.149, 7.168, 7.718], [7.429, 4.682, 5.735], [3.195, 5.057, 6.502], [1.643, 8.293, 5.914], [4.622, 2.943, 11.419], [4.376, 6.916, 10.265], [9.048, 9.944, 5.733], [7.467, 2.858, 7.649], [9.934, 6.75, 14.542], [2.833, 5.613, 11.924], [5.797, 0.023, 11.606], [4.41, 3.12, 7.646], [1.981, 0.748, 6.147], [3.556, 1.745, 11.409], [0.598, 2.118, 9.866], [5.577, 8.948, 8.781], [2.28, 2.116, 12.324], [7.337, 3.072, 6.041], [9.196, 7.953, 7.587], [1.437, 8.235, 7.511], [0.177, 9.115, 11.472], [6.367, 2.113, 15.846], [0.85, 7.79, 18.331], [2.517, 0.307, 21.715], [0.764, 6.706, 22.139], [10.059, 2.063, 12.237], [2.52, 9.554, 20.131], [6.247, 3.123, 13.621], [6.018, 9.561, 20.127], [9.516, 0.308, 21.713], [6.017, 7.034, 20.328], [8.923, 9.903, 18.125], [6.017, 0.311, 21.712], [5.976, 9.795, 15.229], [8.847, 0.307, 14.761], [6.017, 1.784, 20.322], [6.988, 4.086, 15.275], [7.768, 8.148, 20.611], [7.768, 4.266, 22.084], [6.016, 5.56, 21.716], [0.768, 2.893, 20.613], [4.268, 4.265, 22.088], [0.941, 2.796, 18.55], [7.037, 0.795, 14.492], [5.606, 7.634, 14.716], [2.641, 2.702, 16.598], [7.815, 2.895, 18.545], [4.582, 0.562, 17.678], [3.976, 8.604, 16.176], [0.767, 4.263, 22.084], [9.518, 7.029, 20.318], [2.08, -0.168, 16.664], [7.77, 6.708, 22.138], [7.574, 8.307, 18.52], [7.768, 2.898, 20.61], [2.517, 7.026, 20.325], [5.524, 5.648, 14.478], [4.266, 8.146, 20.615], [9.508, 3.81, 17.73], [7.767, 9.516, 22.086], [0.766, 9.513, 22.082], [10.152, 0.737, 17.369], [2.517, 1.776, 20.323], [1.387, 9.087, 14.505], [4.435, 8.224, 18.576], [4.265, 6.706, 22.143], [6.018, 2.246, 17.794], [9.518, 1.78, 20.323], [8.778, 3.456, 15.984], [6.18, 7.449, 16.579], [2.437, 4.227, 17.902], [4.266, 2.897, 20.613], [2.649, 1.292, 17.9], [8.685, 5.72, 17.494], [2.731, 7.604, 17.551], [2.516, 5.557, 21.716], [6.016, 4.312, 20.129], [4.266, 1.456, 22.139], [4.268, 9.515, 22.088], [10.581, -0.074, 15.596], [7.766, 1.458, 22.136], [9.514, 9.557, 20.128], [3.563, 5.839, 17.771], [5.764, 9.329, 17.516], [9.518, 4.306, 20.127], [0.767, 1.455, 22.142], [0.662, 5.031, 17.341], [10.298, 6.85, 16.693], [1.728, 6.925, 15.934], [9.517, 5.559, 21.71], [7.031, 4.704, 10.98], [0.768, 8.143, 20.61], [2.519, 4.305, 20.132], [6.826, 0.764, 12.545], [1.843, 6.959, 13.612], [4.135, 2.9, 18.564], [3.839, 8.155, 13.706], [7.202, 0.328, 17.749], [0.987, 1.239, 14.359], [7.47, 7.745, 13.876], [6.47, 6.067, 18.183], [5.492, 4.494, 12.384], [6.325, 8.942, 11.72], [3.19, 9.898, 14.775]]}, "run_times": ["melt and quench of 2 cells with the learned potential PET-MAD, 64 runs (155 atoms): 2,011 to 4,575 s each on 4 vCPUs (AMD EPYC, Intel Xeon).", "r²SCAN relaxation, 128 runs (155 atoms): 317 to 1,698 s each on 16 vCPUs (AMD EPYC, Intel Xeon).", "HSE06 single point, 4 runs (155 atoms): 602 to 861 s each on 16 vCPUs (AMD EPYC)."]}